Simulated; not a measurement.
{"formula": "SnON", "space_group": "C2/m", "property": "Bader charges", "method": {"name": "r²SCAN+rVV10, with Bader's analysis of the density", "program": "our DFT code", "known_error": "In our tests on over 100 crystals, our DFT code's and VASP's mean charges of an element differed by 0.01 e in the median, and by about 0.3 e at most, in perchlorates, where our DFT code's match a calculation with all the electrons."}, "notes": ["A Bader charge is not an oxidation state: in a salt it's usually smaller, and in an alloy it also counts how the atoms share the space.", "Our own script averages the atoms' charges, and gives any maximum of the density on a bond between two like atoms of a non-metal or metalloid to those atoms.", "The values leave out spin–orbit coupling.", "The remaining notes are on the crystal's structure and ground state.", "The gap in r²SCAN+rVV10 is typically 20 to 30% too narrow, by our tests."], "caution": "The crystal's structure or ground state is in some doubt; see the notes after the results.", "structure": {"cell": {"a": 5.148, "b": 4.528, "c": 9.76, "beta": 100.51}, "sites": [["Sn", "4i", 0.3683, 0, 0.1439], ["O", "4i", 0.2516, 0, 0.923], ["N", "4i", 0.0489, 0, 0.5548]], "relaxed_in": "r²SCAN+rVV10", "starting_structure": "a calculated one from the Alexandria database"}, "values": {"mean_charges_e": {"Sn": 1.36, "O": -1.33, "N": -0.03}, "mean_basin_volumes_Å3": {"Sn": 24.2, "O": 13.2, "N": 18.0}}, "ground_state": {"method": "r²SCAN+rVV10", "program": "our DFT code", "energy_above_hull_meV_per_atom": 148, "magnetic_order": "none"}, "notes_on_the_results": {"notes": ["The remaining notes are on the crystal's structure and ground state.", "The crystal's relaxation moved far from the starting structure."]}, "run_times": {"this_property": ["Our DFT code, r²SCAN+rVV10 single point with Bader charges (6 atoms, 384 k-points): 17 s on 4 vCPUs (AMD EPYC)."]}}